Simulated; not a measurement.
{"formula": "Ca4SiAs", "space_group": "P4/mmm", "property": "Bader charges", "method": {"name": "r²SCAN, with Bader's analysis of the density", "program": "our DFT code", "known_error": "In our tests on over 100 crystals, our DFT code's and VASP's mean charges of an element differed by 0.01 e in the median, and by about 0.3 e at most, in perchlorates, where our DFT code's match a calculation with all the electrons."}, "notes": ["A Bader charge is not an oxidation state: in a salt it's usually smaller, and in an alloy it also counts how the atoms share the space.", "Our own script averages the atoms' charges, and gives any maximum of the density on a bond between two like atoms of a non-metal or metalloid to those atoms.", "Electrons between the atoms, as in an electride, count as an atom's unless the density has a maximum there."], "structure": {"cell": {"a": 4.995, "c": 7.048}, "sites": [["Ca", "4i", 0, 0.5, 0.2468], ["Si", "1a", 0, 0, 0], ["As", "1d", 0.5, 0.5, 0.5]], "relaxed_in": "r²SCAN", "starting_structure": "a calculated one from the Alexandria database"}, "values": {"mean_charges_e": {"Ca": 1.32, "Si": -2.9, "As": -2.38}, "mean_basin_volumes_Å3": {"Ca": 16.8, "Si": 57.6, "As": 51.0}}, "ground_state": {"method": "r²SCAN", "program": "our DFT code", "energy_above_hull_meV_per_atom": 15, "magnetic_order": "none"}, "run_times": {"this_property": ["Our DFT code, r²SCAN single point with Bader charges (6 atoms, 490 k-points, spin-polarised): 76 s on 4 vCPUs (AMD EPYC)."]}}